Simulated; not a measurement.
{"formula": "C13H13FN2OS", "space_group": "P-1", "property": "band gap", "method": {"name": "HSE06, without phonons or spin–orbit coupling, but for the values that name the coupling", "program": "dft", "known_error": ""}, "notes": ["HSE06's band edges were sought on its k-mesh, at points where the ground state's bands lie at or near their edges, and where its own levels pointed to a narrower gap. So a place that symmetry doesn't fix is usually taken from those bands, and is only rough.", "Coordinates of k are in the reciprocal axes of the conventional cell."], "structure": {"cell": {"a": 7.091, "b": 7.985, "c": 12.294, "alpha": 104.19, "beta": 92.52, "gamma": 107.24}, "sites": [["C", "2i", -0.0152, 0.206, 0.0585], ["C", "2i", 0.013, 0.0661, 0.6692], ["C", "2i", 0.0394, 0.8406, 0.8402], ["C", "2i", 0.0277, 0.6117, 0.2754], ["C", "2i", 0.0982, 0.1335, 0.347], ["C", "2i", 0.1082, 0.8155, 0.3014], ["C", "2i", 0.1252, 0.1801, 0.2346], ["C", "2i", 0.1766, 0.2721, 0.0336], ["C", "2i", 0.2017, 0.8045, 0.5832], ["C", "2i", 0.213, 0.1177, 0.6629], ["C", "2i", 0.3157, 0.2457, 0.2057], ["C", "2i", 0.3552, 0.3063, 0.69], ["C", "2i", 0.3431, 0.2919, 0.1042], ["H", "2i", 0.0639, 0.4352, 0.6622], ["H", "2i", 0.0644, 0.4439, 0.8067], ["H", "2i", 0.0739, 0.3799, 0.4515], ["H", "2i", 0.1408, 0.8112, 1.0014], ["H", "2i", 0.1524, 0.5585, 0.2709], ["H", "2i", 0.189, 0.894, 0.8198], ["H", "2i", 0.2461, 0.1667, 0.3925], ["H", "2i", 0.3374, 0.3721, 0.6237], ["H", "2i", 0.3323, 0.39, 0.769], ["H", "2i", 0.4544, 1.0241, 0.6361], ["H", "2i", 0.4434, 0.2611, 0.2638], ["H", "2i", 0.5073, 0.3024, 0.6964], ["H", "2i", 0.4898, 0.3431, 0.0799], ["O", "2i", 0.2871, 0.8867, 0.2955], ["N", "2i", 0.0057, 0.7547, 0.5832], ["N", "2i", 0.3027, 0.9854, 0.6291], ["S", "2i", 0.326, 0.6602, 0.528], ["F", "2i", 0.2026, 0.3175, 0.9349]], "relaxed_in": "r²SCAN+rVV10", "starting_structure": "a measured one from the Crystallography Open Database"}, "values": {"band_gap_eV": 3.53, "gap_type": "indirect", "valence_top_at": "near k = (0.22, −0.42, 0.11)", "conduction_bottom_at": "near k = (0.01, −0.13, 0.38)", "least_direct_gap_eV": 3.58, "least_direct_gap_at": "near k = (0, 0.33, 0)", "band_gap_with_spin_orbit_eV": 3.53}, "ground_state": {"method": "r²SCAN+rVV10", "program": "dft", "energy_above_hull_meV_per_atom": 215, "band_gap_eV": 2.78, "magnetic_order": "none"}, "notes_on_the_results": {"notes": ["Spin–orbit coupling doesn't change the gap in r²SCAN on this structure, and so is taken not to change HSE06's."]}, "run_times": {"this_property": ["HSE06 single point with band energies (62 atoms, 18 k-points, bands at 10 k-points): 95 s on 32 vCPUs (Intel Xeon).", "r²SCAN single point, 2 runs (62 atoms): 13 s (18 k-points) and 43 s (80 k-points) on 16 vCPUs (Intel Xeon).", "r²SCAN single point with band energies, 2 runs (62 atoms, 18 k-points): 26 s (bands at 45 k-points) and 69 s (bands at 94 k-points) on 16 vCPUs (Intel Xeon).", "r²SCAN+SOC single point with band energies (62 atoms, 18 k-points, with a search for the band edges over many further k-points): 42 s on 16 vCPUs (Intel Xeon).", "Together these used 1.7 vCPU-hours.", "Of these, the runs added for a study of the band edges with spin–orbit coupling (methods run: r²SCAN, r²SCAN+SOC) used 51 vCPU-minutes.", "A calculation may also rest on runs that weren't added for it."]}}